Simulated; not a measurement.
{"formula": "CaF2", "space_group": "Fm-3m", "property": "the cohesive energy", "method": {"name": "diffusion Monte Carlo on cohesion, starting from the crystal as relaxed in r²SCAN", "program": "QMCPACK 4.4.0; Quantum ESPRESSO 7.5", "as_run": ["QMCPACK calculated the energy by diffusion Monte Carlo, with the nodes of LDA's orbitals, for the structure that r²SCAN relaxed, and moved no atom."], "by_quantity": ["cohesive energy: diffusion Monte Carlo"], "in_general": "Fixed-node diffusion Monte Carlo on LDA's orbitals with ccECP pseudopotentials, extrapolated from two supercells and two time steps, without vibrations or spin–orbit coupling. In our tests this set-up missed twelve simple crystals' measurements without zero-point energy (Goldzak et al., 2022) by 0.05 eV per atom on average and 0.12 at most. r²SCAN's average was 0.06. This set-up missed some compounds of Ti or later groups' metals by up to 0.8. Quantum ESPRESSO gives the crystal's orbitals and size corrections, and QMCPACK its energy. The free atoms are QMCPACK's on PySCF's orbitals, or PySCF's alone for H, Li, Be, Na and Mg. Our own scripts extrapolate the energies.", "caveats": ["The error is that of the walks' statistics and of the extrapolation from two supercells to an endless crystal, with an allowance for the fixed nodes and the pseudopotentials. That allowance, 0.06 eV per atom, mostly cancels between two forms of one formula. But a run scatters by about 0.02, or about its statistical error where that is larger, and such scatter doesn't cancel."]}, "notes": ["QMCPACK calculated the energy by diffusion Monte Carlo, with the nodes of LDA's orbitals, for the structure that r²SCAN relaxed, and moved no atom.", "The error is that of the walks' statistics and of the extrapolation from two supercells to an endless crystal, with an allowance for the fixed nodes and the pseudopotentials. That allowance, 0.06 eV per atom, mostly cancels between two forms of one formula. But a run scatters by about 0.02, or about its statistical error where that is larger, and such scatter doesn't cancel. The statistical error is a chosen aim, which longer walks would lower."], "structure": {"cell": {"a": 5.439}, "sites": [["Ca", "4a", 0, 0, 0], ["F", "8c", 0.25, 0.25, 0.25]], "relaxed_in": "r²SCAN", "starting_structure": "a measured one from the Crystallography Open Database"}, "values": {"cohesive_energy_by_diffusion_Monte_Carlo_in_eV_per_atom": 5.41, "correction_by_diffusion_Monte_Carlo_to_the_cohesive_energy_in_eV_per_atom": -0.12}, "notes_on_the_results": {"notes": ["Cohesive energy by diffusion Monte Carlo: 5.41 ± 0.09 eV per atom, from free atoms with the same pseudopotentials, without zero-point motion.", "r²SCAN itself gives 5.53 eV per atom, so the correction by diffusion Monte Carlo is −0.12 ± 0.09.", "The walks were in supercells of 12 and 36 atoms at a time step of 0.025 Ha⁻¹, and in the smaller at 0.05 too. Their cohesive energies were first corrected in LDA, by −0.004 and +0.002 eV per atom for their k-points, and by −0.607 and −0.202 for their size, after Kwee, Zhang and Krakauer (2008). The extrapolation to an endless crystal then changes the larger's by +0.059, and that to no time step by −0.117. The walks' statistics alone give an error of 0.020."], "on_the_method": {"uncertainty_of_the_calculation": {"cohesive energy": "0.09 eV per atom"}}}, "run_times": {"this_calculation": ["Quantum ESPRESSO, LDA ground states without and with the KZK finite-size correction (3 atoms, 288 k-points, 480 Ry cutoff): 90 s on 16 vCPUs (AMD EPYC)."]}}